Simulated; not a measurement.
{"property": "formation energy and charge levels of a defect in a 2D semiconductor or insulator", "host": "monolayer ZrS₂ (1T)", "formula": "ZrS2", "defect": "an adatom of Li", "symbol": "Li_ad", "series": ["Adatoms on monolayer ZrS₂, with what is put in changing", "Monolayers with Li as an adatom, with the host changing"], "method": "Plane-wave PAW DFT in our DFT code, on a free-standing monolayer that repeats only in its plane, with no symmetry and no vibrations. r²SCAN+rVV10 made 72 rough relaxations in a cell of 36 sites at one k-point, from different sites, remade bonds, random moves and net spins, and from the lowest neutral shapes among 120 relaxations in a learned potential. The search had no starts from the learned potential PET-MAD. In 3,051 other cases its starts gave a neutral form over 0.1 eV (4% of a typical gap) below the other first starts' in 1.0%, and such a form of another defect in 2.4%. That test covered only neutral states. r²SCAN+rVV10 relaxed the lowest few at each charge in the main cell of 108 sites at Γ, and HSE06, which has no dispersion here, relaxed the lowest few of those, and each charge's shape at the next. r²SCAN+rVV10 also tried HSE06's lowest. rev-vdW-DF2 relaxed only r²SCAN+rVV10's lowest, or failing that HSE06's. Each of these three functionals has its own lattice, which is held. Forces were brought under 0.025 eV/Å. The charges from −2 to +2 were tried. The screened hybrid is a single point on HSE06's structure. It is r²SCAN with a share of exact exchange that follows the sheet's calculated screening, from 9% at short range to 100% at long range. Spin–orbit coupling is only in the values that name it, which are single points with any moment along the normal. Each listed charge's lowest state in the main cell was tested by our DFT code's search for lower electronic states. A charged cell is corrected to a lone defect by our own form of the dielectric-slab correction (after Komsa and others, Phys. Rev. X 4, 031044), with r²SCAN+rVV10's static polarisabilities and the far atoms' potentials.", "lab_check_and_known_error": "This kind missed its lab check for levels, sites and ionisation energies, and passed it for the type of doping. The levels were measured by tunnelling in Mo and W dichalcogenides on substrates, while these sheets are free, and are themselves uncertain by 0.1 to 0.35 eV. With spin–orbit shifts added, HSE06's one-electron levels missed 21 measured depths by 0.30 eV on average (14% of the gap, against a mark of 10%), mostly by being shallower, and ordered 87% of clearly different pairs rightly. Its charge transition levels missed 12 by 0.29 eV (15%), the screened hybrid's by 0.27 (14%), and both ordered only 55% rightly. HSE06 had the measured type of doping in 24 of 26 cases, and the site, shape or spin in 10 of 14, some of them measured on thicker crystals, and two hosts' ionisation energies missed by 3% on average. Before doubtful measurements were set aside those were 25 of 29, 10 of 15 and, for three hosts, 6%. No formation energy was checked against a measurement. In r²SCAN+rVV10, and mostly in Mo and W dichalcogenides, a cell about twice as large moved formation energies and levels by 0.02 eV on average (under 1% of the mean energy or gap), though a shallow carrier's can move by 0.2. In that functional VASP repeated 49 formation energies to 0.02 eV on average (0.7% of their mean size), and 99 levels to under 0.01 eV (0.3% of the gap). In 59 cases from across this kind, a search with three times the starts found an HSE06 state that was over 0.1 eV lower (4% of a typical gap) at 10 of 195 charges, by up to 0.85 eV, though at none in a Mo or W dichalcogenide.", "definitions": "A defect counts as named while its guests stay near their sites and no other atom leaves its own by most of a bond. Other defects of the same atoms, such as swaps, weren't searched in full. Charge transition levels are thermodynamic, between the lowest shapes and spins found at each charge, and include the weakly screened energy of charging a sheet in vacuum. Of the band gaps, only the screened hybrid's and G₀W₀'s have that energy too, so a level just beyond another method's edge (a negative depth) can be inside a free sheet's gap. The screened hybrid's depths can be a few tenths of an eV too large, as its gap is mostly wider than G₀W₀'s and lacks spin–orbit coupling. A substrate or a dielectric would narrow the gap, and make donors and acceptors shallower. A carrier spreads over the cell if its mean weight on the outer half of the atoms is over 60% of that on all. A charge that is only such a carrier isn't counted, and a method that doesn't hold a charge has no value for its levels. A defect that is positive at mid-gap acts as a donor, and one that is negative as an acceptor, while a neutral one may still be a deep trap. There two charges are given where a level lies within 0.1 eV, and a neutral defect's spread carrier counts as given up. The screening length is 2π times the in-plane polarisability. One-electron levels are Kohn–Sham eigenvalues above that method's valence band, aligned by the far atoms with no charge correction. They're among the ten bands on either side of the last filled one, less those that spread over the cell. Without spin or spin–orbit coupling each holds two electrons. HSE06's solid reservoirs have r²SCAN+rVV10's cells, which are scaled to its own minimum unless they hold layers, chains or molecules. In a limit that is rich in one of the host's elements, the monolayer sets the other's, and no further compound is considered. A method in which the monolayer is unstable against its elements has no such limits. Heights count from the bent sheet, and nearest atoms are in Å from the defect's middle, with z along the normal. Moments are Hirshfeld's. A small v is a vacancy.", "notes": ["At the charge +2, r²SCAN+rVV10 didn't hold a further hole at the defect.", "At the charge -1, r²SCAN+rVV10 didn't hold a further electron at the defect.", "At the charge -2, r²SCAN+rVV10 didn't hold a further electron at the defect."], "host_values": {"lattice_constants_Å": {"HSE06": [3.678], "r²SCAN+rVV10": [3.678], "rev-vdW-DF2": [3.664]}, "bonds_in_HSE06_Å": {"Zr–S": [2.56]}, "band_gap_eV": {"HSE06": 2.05, "screened hybrid": 2.86, "r²SCAN+rVV10": 1.54, "rev-vdW-DF2": 1.14, "r²SCAN+rVV10 with spin–orbit coupling": 1.49, "G₀W₀ from r²SCAN, on HSE06's structure": 2.77}, "valence_band_from_the_vacuum_eV": {"HSE06": -7.11, "screened hybrid": -7.51, "r²SCAN+rVV10": -6.8, "rev-vdW-DF2": -6.59, "r²SCAN+rVV10 with spin–orbit coupling": -6.76}, "static_screening_length_in_r²SCAN+rVV10_Å": 122.3, "carriers_trapped_by_the_perfect_sheet": {"about": "In the same cells and methods, the sheet with no defect was searched for a pair of holes or of electrons that traps itself, from joined atoms and broken bonds, and in HSE06 for a single carrier, from a few distortions. A positive depth means that they are lower trapped than in the band, and a negative one that the state is metastable. No barrier to trapping was calculated, and none of this was checked against a measurement.", "states": [{"carriers": "two holes", "structure_in_HSE06": "Of the host's atoms, these have drawn together: S–S from 3.68 to 2.08 Å. Of the host's atoms, these have drawn apart: S–Zr from 2.56 to 3.67 Å (×2). The sheet bends by 0.3 Å across the cell.", "transition": "(+2/0)", "above_the_valence_band_eV": {"HSE06": -0.04, "screened hybrid": 0.24, "r²SCAN+rVV10": -0.44}}]}, "formation_energy_eV_per_formula_unit": {"HSE06": -5.29, "r²SCAN+rVV10": -5.19, "rev-vdW-DF2": -4.7}}, "formation_energy_when_neutral_eV": {"caution": "Some of these results are doubtful; see the notes after them.", "from bcc Li": {"HSE06": -1.27, "r²SCAN+rVV10": -1.48, "rev-vdW-DF2": -1.52}, "notes_on_the_results": {"caution": ["A carrier spreads over the cell, so this value depends on the cell's size. In r²SCAN+rVV10 it moves by +0.05 eV from Γ to the zone's boundary."]}}, "energy_released_as_the_free_neutral_atom_joins_the_sheet_eV": {"HSE06": 2.83, "r²SCAN+rVV10": 3.1, "rev-vdW-DF2": 3.08}, "charge_with_the_Fermi_level_at_mid_gap": {"HSE06": "+1", "screened hybrid": "+1", "r²SCAN+rVV10": "+1", "rev-vdW-DF2": "+1"}, "charges_stable_within_the_gap": {"HSE06": [1, 0], "screened hybrid": [1, 0]}, "charge_transition_levels": [{"transition": "(+1/0)", "caution": "Some of these results are doubtful; see the notes after them.", "from_the_vacuum_eV": {"HSE06": -5.29, "screened hybrid": -5.29, "r²SCAN+rVV10": -5.46, "rev-vdW-DF2": -5.65, "r²SCAN+rVV10 with spin–orbit coupling": -5.46}, "above_the_valence_band_eV": {"HSE06": 1.82, "screened hybrid": 2.21, "r²SCAN+rVV10": 1.34, "rev-vdW-DF2": 0.95, "r²SCAN+rVV10 with spin–orbit coupling": 1.3}, "below_the_conduction_band_eV": {"HSE06": 0.24, "screened hybrid": 0.65, "r²SCAN+rVV10": 0.2, "rev-vdW-DF2": 0.19, "r²SCAN+rVV10 with spin–orbit coupling": 0.2}, "notes_on_the_results": {"caution": ["A carrier spreads over the cell, so this is a shallow, band-like level whose depth is mostly set by the cell's size, above all in the screened hybrid. In r²SCAN+rVV10 it moves by +0.04 eV from Γ to the zone's boundary."]}}], "agreement_of_the_methods": "HSE06, r²SCAN+rVV10 and rev-vdW-DF2 agree on the sign of the formation energy from the elements, and span 0.25 eV, or 16% of the largest. HSE06, screened hybrid, r²SCAN+rVV10 and rev-vdW-DF2 agree on its charge at mid-gap. From the vacuum, the 4 functionals' (+1/0) levels span 0.36 eV, or 18% of HSE06's gap.", "states": [{"charge": 1, "method": "HSE06", "net_spin_μB": 0, "structure": "One Li lies 1.23 Å beyond the sheet's outer plane of atoms, in line with a site of S on the sheet's far side along the normal, with 3 S at 2.41 Å and 3 Zr at 3.51 Å.", "Bader_charges_e": ["Li +0.91"], "one_electron_levels_in_the_gap_eV": {"HSE06": [], "r²SCAN+rVV10 with spin–orbit coupling": []}, "charge_correction_eV": 0.54, "nearest_atoms": ["Li 0.00 0.00 2.56", "S 1.79 1.04 1.33", "S 0.00 -2.08 1.33", "S -1.80 1.04 1.33", "Zr 0.00 2.16 -0.21", "Zr 1.87 -1.08 -0.21", "Zr -1.87 -1.08 -0.21"], "next_states_found": [{"higher_by_eV": {"HSE06": 0.08}, "net_spin_μB": 0, "structure": "One Li lies 1.37 Å beyond the sheet's outer plane of atoms, in line with a site of Zr along the normal, with 3 S at 2.46 Å and 1 Zr at 3.10 Å. The sheet bends by 0.2 Å across the cell."}]}, {"charge": 0, "method": "HSE06", "net_spin_μB": 1, "structure": "One Li lies 1.17 Å beyond the sheet's outer plane of atoms, in line with a site of S on the sheet's far side along the normal, with 3 S at 2.38 Å and 3 Zr at 3.45 Å.", "Bader_charges_e": ["Li +0.90"], "electrons_spread_over_the_cell": 1, "one_electron_levels_in_the_gap_eV": {"HSE06": [], "r²SCAN+rVV10 with spin–orbit coupling": []}, "nearest_atoms": ["Li 0.00 0.00 2.50", "S 1.80 1.05 1.35", "S -0.01 -2.08 1.34", "S -1.80 1.04 1.34", "Zr 1.87 -1.08 -0.19", "Zr -1.87 -1.08 -0.19", "Zr 0.00 2.16 -0.19"], "next_states_found": [{"higher_by_eV": {"HSE06": 0.09}, "net_spin_μB": 1, "structure": "One Li lies 1.33 Å beyond the sheet's outer plane of atoms, in line with a site of Zr along the normal, with 3 S at 2.43 Å and 1 Zr at 3.05 Å. The sheet bends by 0.2 Å across the cell."}]}], "lowest_neutral_shapes_of_the_search": [{"method": "r²SCAN+rVV10, roughly, in the small cell", "above_the_lowest_eV": 0.0, "net_spin_μB": 1, "structure": "One Li lies 1.19 Å beyond the sheet's outer plane of atoms, in line with a site of S on the sheet's far side along the normal, with 3 S at 2.40 Å and 3 Zr at 3.45 and 3.48 (×2) Å."}, {"method": "r²SCAN+rVV10, roughly, in the small cell", "above_the_lowest_eV": 0.09, "net_spin_μB": 1, "structure": "One Li lies 1.35 Å beyond the sheet's outer plane of atoms, in line with a site of Zr along the normal, with 3 S at 2.44 Å and 1 Zr at 3.06 Å."}], "run_times": ["r²SCAN+rVV10 single point in our DFT code (36 atoms): 11 s on 4 vCPUs (AMD EPYC).", "r²SCAN+rVV10 rough relaxations of the search, up to eight in turn, in our DFT code, 14 runs (37 atoms): 43 to 4,415 s each on 4 vCPUs (AMD EPYC 9755).", "relaxations with a learned potential, and not DFT (37 atoms): 6 s on one shared H100.", "r²SCAN+rVV10 single point in our DFT code, 4 runs (108 to 109 atoms): 29 to 137 s each on 16 vCPUs (AMD EPYC, AMD EPYC 9755, Intel Xeon 6975P-C).", "r²SCAN+rVV10 relaxation in our DFT code, 10 runs (109 atoms): 101 to 402 s each on 16 vCPUs (AMD EPYC 9755, Intel Xeon 6975P-C).", "HSE06 single point in our DFT code (108 atoms): 15 s on one H200.", "HSE06 relaxation in our DFT code, 4 runs (109 atoms): 11 to 22 s each on one H100.", "HSE06 search for a lower electronic state in our DFT code, 4 runs (109 atoms): 35 to 46 s each on one H100.", "r²SCAN+rVV10 search for a lower electronic state in our DFT code, 4 runs (109 atoms): 282 to 408 s each on 16 vCPUs (AMD EPYC 9755).", "screened hybrid single point in our DFT code (108 atoms): 24 s on one H100.", "screened hybrid single point with a search for a lower electronic state in our DFT code, 2 runs (109 atoms): 38 to 106 s each on one H100.", "rev-vdW-DF2 single point in our DFT code (108 atoms): 21 s on 16 vCPUs (AMD EPYC).", "rev-vdW-DF2 relaxation with a search for a lower electronic state in our DFT code, 2 runs (109 atoms): 103 to 246 s each on 16 vCPUs (AMD EPYC 9755).", "r²SCAN+rVV10 spin–orbit single point in our DFT code (108 atoms): 16 s on one H200.", "r²SCAN+rVV10 spin–orbit single point with a search for a lower electronic state in our DFT code, 2 runs (109 atoms): 17 to 33 s each on one H100."]}